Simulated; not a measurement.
{"material": "amorphous Al₂Ca₂O₅ on 4H-SiC", "family": "amorphous insulators on GaN and silicon carbide", "design": {"channel": "4H-SiC", "host": "Ca", "guest": "Al", "share": 0.5, "nitrogen": 0}, "what": "one periodic stack of amorphous Al₂Ca₂O₅ and 4H-SiC(0001), with two interfaces", "formula": "Al24Ca24C120H24O72Si120", "method": "Quenched from the melt with the learned potential PET-MAD, and partly relaxed in r²SCAN with the channel's inner planes held. The barriers use this stack's line-up, HSE06 edges for the channel, and dielectric-dependent PBE0 edges for the vibrating glass. The channel is two mirrored halves, whose backs are capped with hydrogen and face each other across a gap.", "check_against_measurements": {"summary": "Barriers for holes were compared with 18 photoemission values from three groups, mostly of simple oxides on GaN. A change of insulator within one group's values was 0.63 eV off, against 1.03 eV for predicting no change, but among the metal oxides alone it was hardly better than predicting no change. Barriers for electrons failed the same check (1.6 eV off, no better than no change), and oxynitrides, the interface's own dipole and the other properties are unchecked.", "properties": {"barrier for holes": {"bar": "missed, with an error in a change of 0.63 eV, where 0.5 was allowed and predicting no change gives 1.03", "least_change_taken_as_resolved": "0.65 eV"}}, "failed": {"barrier for electrons": "an error in a change of 1.63 eV, against a bar of 0.50 and 1.60 for predicting no change"}}, "known_limit": "Against 12 measured cases on GaN and SiC, ten of this method's conduction edges were within about 0.8 eV, as often high as low. MgO's was about 3 eV too low, and that of an oxide of Al and Ti 1.5 eV too high. So a change in the barrier for electrons between insulators was no better than predicting none.", "caveats": ["By our own rule, a cell is partly crystallised if its cations' strongest Bragg peak is over half a perfect crystal's. Glassy ones have 0.15 to 0.4 of it, and some lie between.", "The hybrid's gaps of these glasses can miss those of real films by about 2 eV either way. Silica's is 9.9 eV against a measured 8.9 (Afanas'ev and Stesmans, 2000), and MgO's barriers on GaN are 2.3 eV for holes and 0.1 for electrons, against a measured 1.2 and 2.8 (Supardan and colleagues, 2019)."], "against_photoemission": "This very pair wasn't compared. In the check's Al₂O₃ on 4H-SiC, the insulator's conduction edge over the channel's valence edge is 0.82 eV below one group's measured value, and the barrier for holes is 0.71 eV above one group's measured value. In the check's Al₂Hf₂O₇ on 4H-SiC, the insulator's conduction edge over the channel's valence edge is 0.24 eV below one group's measured value, and the barrier for holes is 1.01 eV above one group's measured value. This design may miss by another amount.", "quench_ps": 13.8, "partly_crystallised": false, "strongest_bragg_peak_of_the_cations": 0.258, "barriers_ev": {"electrons": 0.038, "holes": 3.176}, "r2scan_gap_at_one_k_point_ev": 0.929, "largest_force_left_ev_angstrom": 0.047, "structure_from_learned_potential": {"lattice_angstrom": [[9.228, 5.328, 0.0], [-9.228, 5.328, 0.0], [0.0, 0.0, 47.132]], "sites_fractional": [["Si", 0.9982, 0.5041, 0.5798], ["Si", 0.1685, 0.8379, 0.5813], ["Si", 0.0057, 0.0065, 0.5847], ["Si", 0.1647, 0.3392, 0.5813], ["Si", 0.3305, 0.6703, 0.5829], ["Si", 0.3377, 0.168, 0.581], ["Si", 0.4993, 0.5003, 0.582], ["Si", 0.6711, 0.8381, 0.5842], ["Si", 0.5044, 0.001, 0.5797], ["Si", 0.6691, 0.3311, 0.5823], ["Si", 0.8352, 0.6699, 0.5827], ["Si", 0.8378, 0.1716, 0.5819], ["C", 0.1666, 0.6707, 0.568], ["C", 0.336, 0.0016, 0.5674], ["C", 0.1704, 0.1721, 0.5694], ["C", 0.3334, 0.5037, 0.5689], ["C", 0.5021, 0.8327, 0.5688], ["C", 0.5024, 0.3349, 0.5684], ["C", 0.6672, 0.6695, 0.5695], ["C", 0.8372, 0.0035, 0.5698], ["C", 0.6706, 0.1672, 0.5677], ["C", 0.8317, 0.5023, 0.5679], ["C", 0.002, 0.8381, 0.5692], ["C", 0.9998, 0.3368, 0.5673], ["Si", 0.1668, 0.6676, 0.528], ["Si", 0.3335, 0.0001, 0.5277], ["Si", 0.167, 0.1674, 0.5287], ["Si", 0.3334, 0.5008, 0.5285], ["Si", 0.5007, 0.8326, 0.5285], ["Si", 0.5005, 0.3338, 0.5283], ["Si", 0.6667, 0.6675, 0.5289], ["Si", 0.8338, 0.0002, 0.529], ["Si", 0.6677, 0.1669, 0.5279], ["Si", 0.8326, 0.5005, 0.5282], ["Si", 0.0, 0.8342, 0.5288], ["Si", 0.9997, 0.3335, 0.5277], ["C", 0.1667, 0.5, 0.5148], ["C", 0.3333, 0.8333, 0.5148], ["C", 0.1667, 1.0, 0.5148], ["C", 0.3333, 0.3333, 0.5148], ["C", 0.5, 0.6667, 0.5148], ["C", 0.5, 0.1667, 0.5148], ["C", 0.6667, 0.5, 0.5148], ["C", 0.8333, 0.8333, 0.5148], ["C", 0.6667, 1.0, 0.5148], ["C", 0.8333, 0.3333, 0.5148], ["C", 0.0, 0.6667, 0.5148], ["C", 0.0, 0.1667, 0.5148], ["Si", 0.1667, 0.5, 0.4746], ["Si", 0.3333, 0.8333, 0.4746], ["Si", 0.1667, 1.0, 0.4746], ["Si", 0.3333, 0.3333, 0.4746], ["Si", 0.5, 0.6667, 0.4746], ["Si", 0.5, 0.1667, 0.4746], ["Si", 0.6667, 0.5, 0.4746], ["Si", 0.8333, 0.8333, 0.4746], ["Si", 0.6667, 1.0, 0.4746], ["Si", 0.8333, 0.3333, 0.4746], ["Si", 0.0, 0.6667, 0.4746], ["Si", 0.0, 0.1667, 0.4746], ["C", 0.1667, 0.6667, 0.4612], ["C", 0.3333, 0.0, 0.4612], ["C", 0.1667, 0.1667, 0.4612], ["C", 0.3333, 0.5, 0.4612], ["C", 0.5, 0.8333, 0.4612], ["C", 0.5, 0.3333, 0.4612], ["C", 0.6667, 0.6667, 0.4612], ["C", 0.8333, 0.0, 0.4612], ["C", 0.6667, 0.1667, 0.4612], ["C", 0.8333, 0.5, 0.4612], ["C", 0.0, 0.8333, 0.4612], ["C", 0.0, 0.3333, 0.4612], ["Si", 0.1667, 0.6667, 0.4212], ["Si", 0.3333, 0.0, 0.4212], ["Si", 0.1667, 0.1667, 0.4212], ["Si", 0.3333, 0.5, 0.4212], ["Si", 0.5, 0.8333, 0.4212], ["Si", 0.5, 0.3333, 0.4212], ["Si", 0.6667, 0.6667, 0.4212], ["Si", 0.8333, 0.0, 0.4212], ["Si", 0.6667, 0.1667, 0.4212], ["Si", 0.8333, 0.5, 0.4212], ["Si", 0.0, 0.8333, 0.4212], ["Si", 0.0, 0.3333, 0.4212], ["C", 1.0, 0.5, 0.4079], ["C", 0.1667, 0.8333, 0.4079], ["C", 0.0, 0.0, 0.4079], ["C", 0.1667, 0.3333, 0.4079], ["C", 0.3333, 0.6667, 0.4079], ["C", 0.3333, 0.1667, 0.4079], ["C", 0.5, 0.5, 0.4079], ["C", 0.6667, 0.8333, 0.4079], ["C", 0.5, 1.0, 0.4079], ["C", 0.6667, 0.3333, 0.4079], ["C", 0.8333, 0.6667, 0.4079], ["C", 0.8333, 0.1667, 0.4079], ["Si", 1.0, 0.5, 0.3678], ["Si", 0.1667, 0.8333, 0.3678], ["Si", 0.0, 0.0, 0.3678], ["Si", 0.1667, 0.3333, 0.3678], ["Si", 0.3333, 0.6667, 0.3678], ["Si", 0.3333, 0.1667, 0.3678], ["Si", 0.5, 0.5, 0.3678], ["Si", 0.6667, 0.8333, 0.3678], ["Si", 0.5, 1.0, 0.3678], ["Si", 0.6667, 0.3333, 0.3678], ["Si", 0.8333, 0.6667, 0.3678], ["Si", 0.8333, 0.1667, 0.3678], ["C", 0.1667, 0.6667, 0.3544], ["C", 0.3333, 0.0, 0.3544], ["C", 0.1667, 0.1667, 0.3544], ["C", 0.3333, 0.5, 0.3544], ["C", 0.5, 0.8333, 0.3544], ["C", 0.5, 0.3333, 0.3544], ["C", 0.6667, 0.6667, 0.3544], ["C", 0.8333, 0.0, 0.3544], ["C", 0.6667, 0.1667, 0.3544], ["C", 0.8333, 0.5, 0.3544], ["C", 0.0, 0.8333, 0.3544], ["C", 0.0, 0.3333, 0.3544], ["H", 0.1667, 0.6667, 0.3317], ["H", 0.3333, 0.0, 0.3317], ["H", 0.1667, 0.1667, 0.3317], ["H", 0.3333, 0.5, 0.3317], ["H", 0.5, 0.8333, 0.3317], ["H", 0.5, 0.3333, 0.3317], ["H", 0.6667, 0.6667, 0.3317], ["H", 0.8333, 0.0, 0.3317], ["H", 0.6667, 0.1667, 0.3317], ["H", 0.8333, 0.5, 0.3317], ["H", 0.0, 0.8333, 0.3317], ["H", 0.0, 0.3333, 0.3317], ["Si", 0.0006, 0.5006, 0.9982], ["Si", 0.1684, 0.8315, 0.9993], ["Si", 0.9996, 0.0016, 0.9967], ["Si", 0.1676, 0.3324, 0.9981], ["Si", 0.3311, 0.6658, 0.0004], ["Si", 0.3351, 0.167, 0.998], ["Si", 0.5005, 0.5032, 0.0014], ["Si", 0.6707, 0.8376, 0.0005], ["Si", 0.5014, 0.002, 0.0078], ["Si", 0.6676, 0.3386, 0.0008], ["Si", 0.8357, 0.6682, 1.0], ["Si", 0.8373, 0.1707, 0.9977], ["C", 0.1669, 0.666, 0.0135], ["C", 0.334, 0.0013, 0.0136], ["C", 0.1678, 0.1655, 0.012], ["C", 0.3335, 0.5008, 0.0134], ["C", 0.5009, 0.8336, 0.0137], ["C", 0.4989, 0.3348, 0.0132], ["C", 0.6686, 0.6698, 0.0138], ["C", 0.835, 0.0032, 0.0125], ["C", 0.6691, 0.1704, 0.0129], ["C", 0.8352, 0.5018, 0.0137], ["C", 0.0018, 0.8357, 0.0121], ["C", 0.0016, 0.3344, 0.0125], ["Si", 0.1658, 0.6657, 0.0532], ["Si", 0.3324, 0.0003, 0.0541], ["Si", 0.1664, 0.1663, 0.0524], ["Si", 0.3325, 0.4993, 0.0534], ["Si", 0.5, 0.8326, 0.0543], ["Si", 0.4992, 0.3338, 0.0534], ["Si", 0.6675, 0.6673, 0.0537], ["Si", 0.8348, 0.0011, 0.0528], ["Si", 0.6683, 0.1683, 0.054], ["Si", 0.8342, 0.5008, 0.0533], ["Si", 0.0001, 0.8339, 0.0526], ["Si", 0.0006, 0.3334, 0.0525], ["C", 0.1667, 0.5, 0.0667], ["C", 0.3333, 0.8333, 0.0667], ["C", 0.1667, 1.0, 0.0667], ["C", 0.3333, 0.3333, 0.0667], ["C", 0.5, 0.6667, 0.0667], ["C", 0.5, 0.1667, 0.0667], ["C", 0.6667, 0.5, 0.0667], ["C", 0.8333, 0.8333, 0.0667], ["C", 0.6667, 1.0, 0.0667], ["C", 0.8333, 0.3333, 0.0667], ["C", 0.0, 0.6667, 0.0667], ["C", 0.0, 0.1667, 0.0667], ["Si", 0.1667, 0.5, 0.1068], ["Si", 0.3333, 0.8333, 0.1068], ["Si", 0.1667, 1.0, 0.1068], ["Si", 0.3333, 0.3333, 0.1068], ["Si", 0.5, 0.6667, 0.1068], ["Si", 0.5, 0.1667, 0.1068], ["Si", 0.6667, 0.5, 0.1068], ["Si", 0.8333, 0.8333, 0.1068], ["Si", 0.6667, 1.0, 0.1068], ["Si", 0.8333, 0.3333, 0.1068], ["Si", 0.0, 0.6667, 0.1068], ["Si", 0.0, 0.1667, 0.1068], ["C", 0.1667, 0.6667, 0.1202], ["C", 0.3333, 0.0, 0.1202], ["C", 0.1667, 0.1667, 0.1202], ["C", 0.3333, 0.5, 0.1202], ["C", 0.5, 0.8333, 0.1202], ["C", 0.5, 0.3333, 0.1202], ["C", 0.6667, 0.6667, 0.1202], ["C", 0.8333, 0.0, 0.1202], ["C", 0.6667, 0.1667, 0.1202], ["C", 0.8333, 0.5, 0.1202], ["C", 0.0, 0.8333, 0.1202], ["C", 0.0, 0.3333, 0.1202], ["Si", 0.1667, 0.6667, 0.1603], ["Si", 0.3333, 0.0, 0.1603], ["Si", 0.1667, 0.1667, 0.1603], ["Si", 0.3333, 0.5, 0.1603], ["Si", 0.5, 0.8333, 0.1603], ["Si", 0.5, 0.3333, 0.1603], ["Si", 0.6667, 0.6667, 0.1603], ["Si", 0.8333, 0.0, 0.1603], ["Si", 0.6667, 0.1667, 0.1603], ["Si", 0.8333, 0.5, 0.1603], ["Si", 0.0, 0.8333, 0.1603], ["Si", 0.0, 0.3333, 0.1603], ["C", 1.0, 0.5, 0.1735], ["C", 0.1667, 0.8333, 0.1735], ["C", 0.0, 0.0, 0.1735], ["C", 0.1667, 0.3333, 0.1735], ["C", 0.3333, 0.6667, 0.1735], ["C", 0.3333, 0.1667, 0.1735], ["C", 0.5, 0.5, 0.1735], ["C", 0.6667, 0.8333, 0.1735], ["C", 0.5, 1.0, 0.1735], ["C", 0.6667, 0.3333, 0.1735], ["C", 0.8333, 0.6667, 0.1735], ["C", 0.8333, 0.1667, 0.1735], ["Si", 1.0, 0.5, 0.2137], ["Si", 0.1667, 0.8333, 0.2137], ["Si", 0.0, 0.0, 0.2137], ["Si", 0.1667, 0.3333, 0.2137], ["Si", 0.3333, 0.6667, 0.2137], ["Si", 0.3333, 0.1667, 0.2137], ["Si", 0.5, 0.5, 0.2137], ["Si", 0.6667, 0.8333, 0.2137], ["Si", 0.5, 1.0, 0.2137], ["Si", 0.6667, 0.3333, 0.2137], ["Si", 0.8333, 0.6667, 0.2137], ["Si", 0.8333, 0.1667, 0.2137], ["C", 0.1667, 0.6667, 0.2271], ["C", 0.3333, 0.0, 0.2271], ["C", 0.1667, 0.1667, 0.2271], ["C", 0.3333, 0.5, 0.2271], ["C", 0.5, 0.8333, 0.2271], ["C", 0.5, 0.3333, 0.2271], ["C", 0.6667, 0.6667, 0.2271], ["C", 0.8333, 0.0, 0.2271], ["C", 0.6667, 0.1667, 0.2271], ["C", 0.8333, 0.5, 0.2271], ["C", 0.0, 0.8333, 0.2271], ["C", 0.0, 0.3333, 0.2271], ["H", 0.1667, 0.6667, 0.2498], ["H", 0.3333, 0.0, 0.2498], ["H", 0.1667, 0.1667, 0.2498], ["H", 0.3333, 0.5, 0.2498], ["H", 0.5, 0.8333, 0.2498], ["H", 0.5, 0.3333, 0.2498], ["H", 0.6667, 0.6667, 0.2498], ["H", 0.8333, 0.0, 0.2498], ["H", 0.6667, 0.1667, 0.2498], ["H", 0.8333, 0.5, 0.2498], ["H", 0.0, 0.8333, 0.2498], ["H", 0.0, 0.3333, 0.2498], ["Ca", 0.8809, 0.7621, 0.7506], ["Al", 0.4105, 0.876, 0.6924], ["Al", 0.6063, 0.1024, 0.8807], ["O", 0.3438, 0.1552, 0.964], ["O", 0.9876, 0.0043, 0.9625], ["Al", 0.3514, 0.0019, 0.6296], ["Ca", 0.4744, 0.4746, 0.8958], ["O", 0.0044, 0.4979, 0.9065], ["Al", 0.1591, 0.2163, 0.8748], ["O", 0.2359, 0.7118, 0.7745], ["O", 0.0186, 0.4228, 0.6672], ["O", 0.829, 0.9379, 0.6941], ["O", 0.9191, 0.2491, 0.842], ["O", 0.6374, 0.301, 0.7267], ["Ca", 0.6015, 0.7592, 0.8378], ["O", 0.0011, 0.5062, 0.9641], ["O", 0.318, 0.6733, 0.6173], ["O", 0.6752, 0.8483, 0.6195], ["O", 0.6408, 0.6316, 0.6806], ["O", 0.381, 0.9806, 0.666], ["O", 0.6775, 0.2851, 0.8677], ["Ca", 0.3819, 0.9823, 0.9391], ["O", 0.0252, 0.432, 0.747], ["O", 0.4309, 0.5817, 0.7896], ["O", 0.6542, 0.8305, 0.9656], ["O", 0.8532, 0.1914, 0.6175], ["O", 0.3422, 0.1514, 0.6163], ["Ca", 0.8989, 0.8438, 0.6494], ["O", 0.4596, 0.0077, 0.8067], ["Ca", 0.9774, 0.7834, 0.8244], ["O", 0.6283, 0.0906, 0.9169], ["Al", 0.9975, 0.3543, 0.6321], ["Ca", 0.3515, 0.9678, 0.7657], ["O", 0.7881, 0.1227, 0.7409], ["Ca", 0.4819, 0.6664, 0.6431], ["O", 0.6794, 0.0081, 0.8609], ["Ca", 0.6749, 0.1824, 0.8215], ["Al", 0.6591, 0.1486, 0.7213], ["O", 0.5, 0.0004, 0.6147], ["Al", 0.6662, 0.5035, 0.9505], ["O", 0.6353, 0.73, 0.7354], ["Ca", 0.0177, 0.6925, 0.9319], ["O", 0.2548, 0.1283, 0.8827], ["O", 0.5409, 0.833, 0.682], ["Al", 0.1092, 0.7839, 0.7057], ["O", 0.2014, 0.8774, 0.909], ["Al", 0.2507, 0.9657, 0.877], ["O", 0.1854, 0.8339, 0.9657], ["O", 0.3903, 0.2134, 0.7678], ["O", 0.0184, 0.9481, 0.7792], ["Al", 0.8655, 0.0772, 0.8577], ["O", 0.9869, 0.7126, 0.6772], ["O", 0.4812, 0.0022, 0.7214], ["Al", 0.759, 0.4588, 0.7887], ["Al", 0.9034, 0.2683, 0.7638], ["Al", 0.5045, 0.6786, 0.95], ["O", 0.3495, 0.6694, 0.9658], ["Al", 0.3658, 0.8965, 0.8349], ["O", 0.9298, 0.6155, 0.786], ["Al", 0.0629, 0.295, 0.8186], ["O", 0.6645, 0.3518, 0.9665], ["O", 0.017, 0.0161, 0.6189], ["O", 0.18, 0.9572, 0.7215], ["O", 0.1336, 0.4744, 0.81], ["O", 0.4841, 0.3281, 0.6704], ["Al", 0.5894, 0.6591, 0.7693], ["Al", 0.6883, 0.4507, 0.8529], ["Al", 0.5252, 0.351, 0.7471], ["O", 0.6709, 0.3172, 0.6161], ["O", 0.4891, 0.4897, 0.617], ["Ca", 0.18, 0.492, 0.9307], ["O", 0.0584, 0.2119, 0.7158], ["Ca", 0.1344, 0.6668, 0.6465], ["O", 0.4291, 0.9982, 0.8678], ["O", 0.6723, 0.4783, 0.9154], ["O", 0.8216, 0.6555, 0.9652], ["Ca", 0.8756, 0.465, 0.6983], ["O", 0.7255, 0.8042, 0.7896], ["O", 0.6451, 0.5129, 0.7673], ["O", 0.1779, 0.3355, 0.9641], ["O", 0.8665, 0.5891, 0.8509], ["O", 0.9962, 0.4988, 0.6146], ["O", 0.878, 0.9572, 0.8329], ["Ca", 0.3873, 0.1427, 0.6988], ["Ca", 0.7979, 0.3325, 0.9292], ["Ca", 0.1611, 0.135, 0.7481], ["O", 0.7634, 0.173, 0.6902], ["Ca", 0.7954, 0.0085, 0.9322], ["O", 0.8265, 0.1738, 0.9639], ["Al", 0.8778, 0.1112, 0.7072], ["O", 0.9725, 0.1021, 0.8875], ["O", 0.837, 0.6712, 0.6172], ["Al", 0.0565, 0.5986, 0.7626], ["Ca", 0.6735, 0.0385, 0.646], ["O", 0.1463, 0.346, 0.6164], ["O", 0.5619, 0.5186, 0.8519], ["O", 0.9993, 0.6571, 0.732], ["O", 0.4227, 0.3878, 0.7234], ["Al", 0.2961, 0.6283, 0.8001], ["Al", 0.6579, 0.7836, 0.6999], ["Ca", 0.6701, 0.48, 0.6408], ["Ca", 0.2931, 0.2995, 0.641], ["O", 0.9658, 0.176, 0.788], ["Al", 0.8889, 0.9769, 0.7956], ["O", 0.3772, 0.7376, 0.8306], ["O", 0.1889, 0.8648, 0.8442], ["Ca", 0.1739, 0.4525, 0.7049], ["O", 0.2298, 0.3522, 0.9007], ["O", 0.5181, 0.5237, 0.9655], ["O", 0.488, 0.6677, 0.9147], ["O", 0.1868, 0.2629, 0.8373], ["O", 0.6413, 0.3797, 0.8172], ["O", 0.1879, 0.8541, 0.6167], ["Al", 0.4786, 0.4652, 0.6897], ["O", 0.7864, 0.3119, 0.7816], ["Ca", 0.1786, 0.1625, 0.9348], ["Ca", 0.4181, 0.3643, 0.814], ["Ca", 0.0004, 0.49, 0.8611], ["O", 0.3396, 0.4818, 0.6743], ["O", 0.2392, 0.7275, 0.6981]]}, "structure_after_r2scan": {"lattice_angstrom": [[9.228, 5.328, 0.0], [-9.228, 5.328, 0.0], [0.0, 0.0, 47.132]], "sites_fractional": [["Si", 0.9967, 0.5011, 0.5796], ["Si", 0.1662, 0.8341, 0.581], ["Si", 0.0034, 0.0031, 0.5845], ["Si", 0.1629, 0.3363, 0.5809], ["Si", 0.3294, 0.6677, 0.5825], ["Si", 0.3361, 0.1643, 0.5807], ["Si", 0.497, 0.4966, 0.5816], ["Si", 0.6683, 0.8343, 0.5838], ["Si", 0.5028, 0.9988, 0.5795], ["Si", 0.6678, 0.3291, 0.5819], ["Si", 0.8327, 0.6662, 0.5823], ["Si", 0.8351, 0.168, 0.5814], ["C", 0.165, 0.6678, 0.5679], ["C", 0.3342, 0.9985, 0.5673], ["C", 0.1688, 0.1693, 0.5695], ["C", 0.3318, 0.5011, 0.5687], ["C", 0.5006, 0.831, 0.5686], ["C", 0.5008, 0.332, 0.5683], ["C", 0.6652, 0.6664, 0.5693], ["C", 0.8353, 0.0005, 0.5697], ["C", 0.6686, 0.1648, 0.5675], ["C", 0.8309, 0.5, 0.5678], ["C", 0.9999, 0.8351, 0.5692], ["C", 0.9981, 0.334, 0.5671], ["Si", 0.1664, 0.6671, 0.528], ["Si", 0.3333, 0.9996, 0.5276], ["Si", 0.1669, 0.167, 0.5286], ["Si", 0.3331, 0.5004, 0.5284], ["Si", 0.5004, 0.8323, 0.5284], ["Si", 0.5002, 0.3332, 0.5282], ["Si", 0.6663, 0.6668, 0.5288], ["Si", 0.8335, 0.9996, 0.5289], ["Si", 0.6674, 0.1664, 0.5278], ["Si", 0.8325, 0.5001, 0.5281], ["Si", 0.9997, 0.8336, 0.5287], ["Si", 0.9993, 0.333, 0.5276], ["C", 0.1667, 0.5, 0.5148], ["C", 0.3333, 0.8333, 0.5148], ["C", 0.1667, 1.0, 0.5148], ["C", 0.3333, 0.3333, 0.5148], ["C", 0.5, 0.6667, 0.5148], ["C", 0.5, 0.1667, 0.5148], ["C", 0.6667, 0.5, 0.5148], ["C", 0.8333, 0.8333, 0.5148], ["C", 0.6667, 1.0, 0.5148], ["C", 0.8333, 0.3333, 0.5148], ["C", 0.0, 0.6667, 0.5148], ["C", 0.0, 0.1667, 0.5148], ["Si", 0.1667, 0.5, 0.4746], ["Si", 0.3333, 0.8333, 0.4746], ["Si", 0.1667, 1.0, 0.4746], ["Si", 0.3333, 0.3333, 0.4746], ["Si", 0.5, 0.6667, 0.4746], ["Si", 0.5, 0.1667, 0.4746], ["Si", 0.6667, 0.5, 0.4746], ["Si", 0.8333, 0.8333, 0.4746], ["Si", 0.6667, 1.0, 0.4746], ["Si", 0.8333, 0.3333, 0.4746], ["Si", 0.0, 0.6667, 0.4746], ["Si", 0.0, 0.1667, 0.4746], ["C", 0.1667, 0.6667, 0.4612], ["C", 0.3333, 0.0, 0.4612], ["C", 0.1667, 0.1667, 0.4612], ["C", 0.3333, 0.5, 0.4612], ["C", 0.5, 0.8333, 0.4612], ["C", 0.5, 0.3333, 0.4612], ["C", 0.6667, 0.6667, 0.4612], ["C", 0.8333, 0.0, 0.4612], ["C", 0.6667, 0.1667, 0.4612], ["C", 0.8333, 0.5, 0.4612], ["C", 0.0, 0.8333, 0.4612], ["C", 0.0, 0.3333, 0.4612], ["Si", 0.1667, 0.6667, 0.4212], ["Si", 0.3333, 0.0, 0.4212], ["Si", 0.1667, 0.1667, 0.4212], ["Si", 0.3333, 0.5, 0.4212], ["Si", 0.5, 0.8333, 0.4212], ["Si", 0.5, 0.3333, 0.4212], ["Si", 0.6667, 0.6667, 0.4212], ["Si", 0.8333, 0.0, 0.4212], ["Si", 0.6667, 0.1667, 0.4212], ["Si", 0.8333, 0.5, 0.4212], ["Si", 0.0, 0.8333, 0.4212], ["Si", 0.0, 0.3333, 0.4212], ["C", 1.0, 0.5, 0.4079], ["C", 0.1667, 0.8333, 0.4079], ["C", 0.0, 0.0, 0.4079], ["C", 0.1667, 0.3333, 0.4079], ["C", 0.3333, 0.6667, 0.4079], ["C", 0.3333, 0.1667, 0.4079], ["C", 0.5, 0.5, 0.4079], ["C", 0.6667, 0.8333, 0.4079], ["C", 0.5, 1.0, 0.4079], ["C", 0.6667, 0.3333, 0.4079], ["C", 0.8333, 0.6667, 0.4079], ["C", 0.8333, 0.1667, 0.4079], ["Si", 1.0, 0.5, 0.3678], ["Si", 0.1667, 0.8333, 0.3678], ["Si", 0.0, 0.0, 0.3678], ["Si", 0.1667, 0.3333, 0.3678], ["Si", 0.3333, 0.6667, 0.3678], ["Si", 0.3333, 0.1667, 0.3678], ["Si", 0.5, 0.5, 0.3678], ["Si", 0.6667, 0.8333, 0.3678], ["Si", 0.5, 1.0, 0.3678], ["Si", 0.6667, 0.3333, 0.3678], ["Si", 0.8333, 0.6667, 0.3678], ["Si", 0.8333, 0.1667, 0.3678], ["C", 0.1667, 0.6667, 0.3544], ["C", 0.3333, 0.0, 0.3544], ["C", 0.1667, 0.1667, 0.3544], ["C", 0.3333, 0.5, 0.3544], ["C", 0.5, 0.8333, 0.3544], ["C", 0.5, 0.3333, 0.3544], ["C", 0.6667, 0.6667, 0.3544], ["C", 0.8333, 0.0, 0.3544], ["C", 0.6667, 0.1667, 0.3544], ["C", 0.8333, 0.5, 0.3544], ["C", 0.0, 0.8333, 0.3544], ["C", 0.0, 0.3333, 0.3544], ["H", 0.1667, 0.6667, 0.3317], ["H", 0.3333, 0.0, 0.3317], ["H", 0.1667, 0.1667, 0.3317], ["H", 0.3333, 0.5, 0.3317], ["H", 0.5, 0.8333, 0.3317], ["H", 0.5, 0.3333, 0.3317], ["H", 0.6667, 0.6667, 0.3317], ["H", 0.8333, 0.0, 0.3317], ["H", 0.6667, 0.1667, 0.3317], ["H", 0.8333, 0.5, 0.3317], ["H", 0.0, 0.8333, 0.3317], ["H", 0.0, 0.3333, 0.3317], ["Si", 0.9992, 0.4982, 0.9983], ["Si", 0.1654, 0.829, 0.9992], ["Si", 0.9972, 0.9991, 0.9969], ["Si", 0.1665, 0.3311, 0.9982], ["Si", 0.3291, 0.6641, 0.0001], ["Si", 0.3343, 0.1648, 0.998], ["Si", 0.4992, 0.5013, 0.0013], ["Si", 0.6686, 0.835, 0.0004], ["Si", 0.5006, 0.0007, 0.0086], ["Si", 0.6662, 0.3369, 0.0009], ["Si", 0.8339, 0.666, 0.9998], ["Si", 0.8355, 0.1685, 0.9979], ["C", 0.1654, 0.6644, 0.0133], ["C", 0.3323, 0.9988, 0.0134], ["C", 0.1666, 0.1639, 0.0118], ["C", 0.3325, 0.4996, 0.0131], ["C", 0.4993, 0.832, 0.0135], ["C", 0.4976, 0.3331, 0.0131], ["C", 0.6673, 0.6679, 0.0136], ["C", 0.833, 0.0011, 0.0124], ["C", 0.6682, 0.1692, 0.0129], ["C", 0.8342, 0.5002, 0.0136], ["C", 0.9999, 0.8338, 0.012], ["C", 0.0003, 0.3324, 0.0124], ["Si", 0.1655, 0.6651, 0.0531], ["Si", 0.3321, 0.9997, 0.0541], ["Si", 0.1663, 0.1661, 0.0523], ["Si", 0.3322, 0.4991, 0.0532], ["Si", 0.4996, 0.8323, 0.0544], ["Si", 0.4988, 0.3336, 0.0533], ["Si", 0.6676, 0.6671, 0.0535], ["Si", 0.8344, 0.0005, 0.0527], ["Si", 0.6681, 0.168, 0.0541], ["Si", 0.834, 0.5006, 0.0532], ["Si", 0.9996, 0.8332, 0.0525], ["Si", 0.0004, 0.3329, 0.0525], ["C", 0.1667, 0.5, 0.0667], ["C", 0.3333, 0.8333, 0.0667], ["C", 0.1667, 1.0, 0.0667], ["C", 0.3333, 0.3333, 0.0667], ["C", 0.5, 0.6667, 0.0667], ["C", 0.5, 0.1667, 0.0667], ["C", 0.6667, 0.5, 0.0667], ["C", 0.8333, 0.8333, 0.0667], ["C", 0.6667, 1.0, 0.0667], ["C", 0.8333, 0.3333, 0.0667], ["C", 0.0, 0.6667, 0.0667], ["C", 0.0, 0.1667, 0.0667], ["Si", 0.1667, 0.5, 0.1068], ["Si", 0.3333, 0.8333, 0.1068], ["Si", 0.1667, 1.0, 0.1068], ["Si", 0.3333, 0.3333, 0.1068], ["Si", 0.5, 0.6667, 0.1068], ["Si", 0.5, 0.1667, 0.1068], ["Si", 0.6667, 0.5, 0.1068], ["Si", 0.8333, 0.8333, 0.1068], ["Si", 0.6667, 1.0, 0.1068], ["Si", 0.8333, 0.3333, 0.1068], ["Si", 0.0, 0.6667, 0.1068], ["Si", 0.0, 0.1667, 0.1068], ["C", 0.1667, 0.6667, 0.1202], ["C", 0.3333, 0.0, 0.1202], ["C", 0.1667, 0.1667, 0.1202], ["C", 0.3333, 0.5, 0.1202], ["C", 0.5, 0.8333, 0.1202], ["C", 0.5, 0.3333, 0.1202], ["C", 0.6667, 0.6667, 0.1202], ["C", 0.8333, 0.0, 0.1202], ["C", 0.6667, 0.1667, 0.1202], ["C", 0.8333, 0.5, 0.1202], ["C", 0.0, 0.8333, 0.1202], ["C", 0.0, 0.3333, 0.1202], ["Si", 0.1667, 0.6667, 0.1603], ["Si", 0.3333, 0.0, 0.1603], ["Si", 0.1667, 0.1667, 0.1603], ["Si", 0.3333, 0.5, 0.1603], ["Si", 0.5, 0.8333, 0.1603], ["Si", 0.5, 0.3333, 0.1603], ["Si", 0.6667, 0.6667, 0.1603], ["Si", 0.8333, 0.0, 0.1603], ["Si", 0.6667, 0.1667, 0.1603], ["Si", 0.8333, 0.5, 0.1603], ["Si", 0.0, 0.8333, 0.1603], ["Si", 0.0, 0.3333, 0.1603], ["C", 1.0, 0.5, 0.1735], ["C", 0.1667, 0.8333, 0.1735], ["C", 0.0, 0.0, 0.1735], ["C", 0.1667, 0.3333, 0.1735], ["C", 0.3333, 0.6667, 0.1735], ["C", 0.3333, 0.1667, 0.1735], ["C", 0.5, 0.5, 0.1735], ["C", 0.6667, 0.8333, 0.1735], ["C", 0.5, 1.0, 0.1735], ["C", 0.6667, 0.3333, 0.1735], ["C", 0.8333, 0.6667, 0.1735], ["C", 0.8333, 0.1667, 0.1735], ["Si", 1.0, 0.5, 0.2137], ["Si", 0.1667, 0.8333, 0.2137], ["Si", 0.0, 0.0, 0.2137], ["Si", 0.1667, 0.3333, 0.2137], ["Si", 0.3333, 0.6667, 0.2137], ["Si", 0.3333, 0.1667, 0.2137], ["Si", 0.5, 0.5, 0.2137], ["Si", 0.6667, 0.8333, 0.2137], ["Si", 0.5, 1.0, 0.2137], ["Si", 0.6667, 0.3333, 0.2137], ["Si", 0.8333, 0.6667, 0.2137], ["Si", 0.8333, 0.1667, 0.2137], ["C", 0.1667, 0.6667, 0.2271], ["C", 0.3333, 0.0, 0.2271], ["C", 0.1667, 0.1667, 0.2271], ["C", 0.3333, 0.5, 0.2271], ["C", 0.5, 0.8333, 0.2271], ["C", 0.5, 0.3333, 0.2271], ["C", 0.6667, 0.6667, 0.2271], ["C", 0.8333, 0.0, 0.2271], ["C", 0.6667, 0.1667, 0.2271], ["C", 0.8333, 0.5, 0.2271], ["C", 0.0, 0.8333, 0.2271], ["C", 0.0, 0.3333, 0.2271], ["H", 0.1667, 0.6667, 0.2498], ["H", 0.3333, 0.0, 0.2498], ["H", 0.1667, 0.1667, 0.2498], ["H", 0.3333, 0.5, 0.2498], ["H", 0.5, 0.8333, 0.2498], ["H", 0.5, 0.3333, 0.2498], ["H", 0.6667, 0.6667, 0.2498], ["H", 0.8333, 0.0, 0.2498], ["H", 0.6667, 0.1667, 0.2498], ["H", 0.8333, 0.5, 0.2498], ["H", 0.0, 0.8333, 0.2498], ["H", 0.0, 0.3333, 0.2498], ["Ca", 0.8648, 0.739, 0.75], ["Al", 0.4021, 0.8617, 0.6922], ["Al", 0.5958, 0.0848, 0.881], ["O", 0.3423, 0.1494, 0.9639], ["O", 0.9834, 0.9999, 0.9626], ["Al", 0.3478, 0.9948, 0.6294], ["Ca", 0.4675, 0.4626, 0.8967], ["O", 0.9915, 0.4786, 0.9066], ["Al", 0.1466, 0.1965, 0.8758], ["O", 0.2216, 0.6907, 0.7746], ["O", 0.0108, 0.4087, 0.6669], ["O", 0.8196, 0.921, 0.695], ["O", 0.9041, 0.2277, 0.8418], ["O", 0.6251, 0.283, 0.7269], ["Ca", 0.5884, 0.7378, 0.8388], ["O", 0.9994, 0.5014, 0.9641], ["O", 0.3173, 0.6695, 0.617], ["O", 0.6693, 0.8405, 0.619], ["O", 0.6296, 0.6163, 0.6807], ["O", 0.3706, 0.9658, 0.6658], ["O", 0.6688, 0.2679, 0.8675], ["Ca", 0.3717, 0.9688, 0.9388], ["O", 0.0103, 0.4115, 0.7469], ["O", 0.4152, 0.558, 0.7891], ["O", 0.6494, 0.8254, 0.9654], ["O", 0.8483, 0.1848, 0.617], ["O", 0.3399, 0.1447, 0.616], ["Ca", 0.8969, 0.8349, 0.6486], ["O", 0.4464, 0.9861, 0.8059], ["Ca", 0.9685, 0.7638, 0.8233], ["O", 0.6176, 0.0763, 0.9171], ["Al", 0.9928, 0.347, 0.6314], ["Ca", 0.3372, 0.9478, 0.765], ["O", 0.7778, 0.1049, 0.7413], ["Ca", 0.4761, 0.6559, 0.6429], ["O", 0.6655, 0.9883, 0.8608], ["Ca", 0.6586, 0.1599, 0.8215], ["Al", 0.6494, 0.1322, 0.7218], ["O", 0.4986, 0.9979, 0.6146], ["Al", 0.6636, 0.4993, 0.9505], ["O", 0.6229, 0.7094, 0.7355], ["Ca", 0.0114, 0.6783, 0.9326], ["O", 0.2337, 0.0999, 0.8839], ["O", 0.5331, 0.8193, 0.6819], ["Al", 0.0995, 0.7676, 0.7054], ["O", 0.1977, 0.8475, 0.908], ["Al", 0.2395, 0.943, 0.8769], ["O", 0.1787, 0.83, 0.9655], ["O", 0.376, 0.1936, 0.7677], ["O", 0.001, 0.9249, 0.7786], ["Al", 0.8517, 0.0572, 0.8579], ["O", 0.9792, 0.6993, 0.6766], ["O", 0.4714, 0.9865, 0.7212], ["Al", 0.7456, 0.4386, 0.7894], ["Al", 0.8913, 0.2494, 0.7645], ["Al", 0.5005, 0.6737, 0.9497], ["O", 0.3469, 0.6676, 0.9653], ["Al", 0.3553, 0.8771, 0.8345], ["O", 0.9153, 0.5954, 0.7851], ["Al", 0.0498, 0.2738, 0.8191], ["O", 0.6615, 0.3482, 0.9665], ["O", 0.0141, 0.0111, 0.6189], ["O", 0.1716, 0.941, 0.7213], ["O", 0.1218, 0.4517, 0.8095], ["O", 0.4756, 0.3138, 0.67], ["Al", 0.576, 0.639, 0.7696], ["Al", 0.674, 0.4299, 0.8525], ["Al", 0.512, 0.3321, 0.7473], ["O", 0.6702, 0.3164, 0.6157], ["O", 0.4842, 0.4827, 0.6165], ["Ca", 0.1723, 0.4832, 0.9308], ["O", 0.0491, 0.1948, 0.7154], ["Ca", 0.1328, 0.6599, 0.646], ["O", 0.42, 0.9852, 0.8667], ["O", 0.6686, 0.4719, 0.9154], ["O", 0.8189, 0.6513, 0.9649], ["Ca", 0.868, 0.4466, 0.6976], ["O", 0.7101, 0.7839, 0.7902], ["O", 0.6323, 0.4933, 0.7677], ["O", 0.1765, 0.3331, 0.9641], ["O", 0.8524, 0.5662, 0.8485], ["O", 0.9947, 0.4941, 0.6144], ["O", 0.8651, 0.9381, 0.833], ["Ca", 0.3798, 0.1291, 0.6987], ["Ca", 0.7879, 0.3183, 0.9302], ["Ca", 0.1471, 0.1135, 0.7477], ["O", 0.7548, 0.158, 0.6907], ["Ca", 0.794, 0.0013, 0.9334], ["O", 0.8224, 0.1691, 0.9638], ["Al", 0.8675, 0.0944, 0.7077], ["O", 0.9587, 0.0862, 0.8878], ["O", 0.8307, 0.6639, 0.6169], ["Al", 0.0428, 0.5785, 0.7621], ["Ca", 0.6706, 0.028, 0.6452], ["O", 0.1433, 0.3418, 0.616], ["O", 0.5484, 0.4975, 0.8522], ["O", 0.989, 0.6393, 0.7315], ["O", 0.4115, 0.3688, 0.7231], ["Al", 0.2828, 0.6073, 0.8], ["Al", 0.6475, 0.7675, 0.7002], ["Ca", 0.6632, 0.4728, 0.6407], ["Ca", 0.2867, 0.2897, 0.6402], ["O", 0.9528, 0.1549, 0.7883], ["Al", 0.8744, 0.9556, 0.7958], ["O", 0.3678, 0.7189, 0.83], ["O", 0.1788, 0.8456, 0.8437], ["Ca", 0.1647, 0.4347, 0.7043], ["O", 0.2217, 0.3366, 0.9009], ["O", 0.5157, 0.5202, 0.9651], ["O", 0.4863, 0.6598, 0.9143], ["O", 0.1729, 0.2419, 0.8382], ["O", 0.623, 0.3559, 0.8171], ["O", 0.1845, 0.8477, 0.6164], ["Al", 0.4687, 0.4491, 0.6896], ["O", 0.7747, 0.2928, 0.7824], ["Ca", 0.175, 0.1582, 0.9366], ["Ca", 0.402, 0.3429, 0.8142], ["Ca", 0.9784, 0.4628, 0.8617], ["O", 0.3311, 0.4674, 0.674], ["O", 0.2307, 0.713, 0.6978]]}, "definitions": "The barrier for holes is the channel's valence edge less the insulator's, and that for electrons is the insulator's conduction edge less the channel's. By our own rule, the glass's valence edge passes over one filled level for every 20 anions, which in oxides usually puts it 0.2 to 0.7 eV under the highest, and with nitrogen can put it further. Its conduction edge passes over up to as many empty levels that are spread over fewer than ten atoms.", "run_times": ["r²SCAN and HSE06 on the channel's crystal (8 atoms): 8 s on 16 vCPUs (Intel Xeon).", "melt, quench and vibrations of the glass with PET-MAD, 6 runs (117 atoms): 2,950 to 3,845 s each on 4 vCPUs (AMD EPYC).", "r²SCAN relaxation of the glass in the DFT code, 6 runs (117 atoms): 93 to 807 s each on 16 vCPUs (AMD EPYC, Intel Xeon).", "levels of the glass in the DFT code, once with HSE06 and twice with dielectric-dependent PBE0, 6 runs (117 atoms): 237 to 385 s each on 16 vCPUs (AMD EPYC, Intel Xeon).", "melt and quench of the insulator on the channel with PET-MAD, 10 runs (288 atoms): 717 to 1,830 s each on 16 vCPUs (AMD EPYC, Intel Xeon).", "r²SCAN relaxation of the stack in the DFT code, 10 runs (384 atoms): 203 to 526 s each on 16 vCPUs (AMD EPYC, Intel Xeon)."]}